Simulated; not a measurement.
{"formula": "C14H6Cl2CuN2O8", "space_group": "P-1", "property": "band gap and magnetic moments under pressure", "method": {"name": "r²SCAN+rVV10, from cells of slightly less and more volume with the shape and atoms relaxed, at 0 K", "program": "dft", "known_error": "In our tests of r²SCAN on nine mostly stiff crystals without moments, the gap's dE/d ln V was on average 1.0 eV from the measured one and its dE/dP 7 meV per GPa, though a soft crystal's error per GPa can be many times that, and those tests say nothing of a magnet's slopes."}, "notes": ["Its molecules, chains or layers are only weakly bound to one another, so the modulus, and any slope per GPa, is rough.", "The remaining notes are on the crystal's structure and ground state.", "Without a U, the gap in r²SCAN+rVV10 of a compound with moments on an open d shell can be several times too narrow.", "r²SCAN+rVV10 can choose the wrong magnetic order, or give one to a crystal that really has none."], "caution": "Some of these results are doubtful; see the notes after them.", "values": {"gap_slope_with_pressure_meV_per_GPa": -62.4, "gap_slope_with_log_volume_eV": 0.88, "least_direct_gap_slope_with_log_volume_eV": 0.85, "log_moment_slope_with_log_volume": null, "hydrostatic_bulk_modulus_GPa": 14.1}, "structure": {"cell": {"a": 4.978, "b": 11.63, "c": 13.845, "alpha": 83.48, "beta": 84.97, "gamma": 85.49}, "sites": [["Cu", "2i", 0.2092, 0.0508, 0.4711], ["C", "2i", 0.0151, 0.7835, 0.0638], ["C", "2i", 0.0177, 0.8688, 0.2456], ["C", "2i", 0.0247, 0.9094, 0.3437], ["C", "2i", 0.1278, 0.2262, 0.7635], ["C", "2i", 0.1305, 0.2664, 0.8539], ["C", "2i", 0.156, 0.9206, 0.1621], ["C", "2i", 0.1611, 0.8782, 0.0724], ["C", "2i", 0.2442, 0.8225, 0.5862], ["C", "2i", 0.224, 0.4427, 0.277], ["C", "2i", 0.249, 0.4383, 0.3759], ["C", "2i", 0.3829, 0.3647, 0.2234], ["C", "2i", 0.4161, 0.7247, 0.6335], ["C", "2i", 0.4387, 0.7196, 0.7331], ["C", "2i", 0.4294, 0.3555, 0.4195], ["O", "2i", 0.0063, 0.1824, 0.405], ["O", "2i", 0.1375, 0.1148, 0.1819], ["O", "2i", 0.1602, 0.1217, 0.5927], ["O", "2i", 0.2143, 0.9715, 0.3548], ["O", "2i", 0.298, 0.4157, 0.5703], ["O", "2i", 0.3528, 0.7065, 0.4423], ["O", "2i", 0.37, 0.9084, 0.5456], ["O", "2i", 0.4732, 0.9695, 0.8614], ["N", "2i", 0.2841, 0.0301, 0.1626], ["N", "2i", 0.4594, 0.3544, 0.5227], ["H", "2i", 0.0133, 0.75, -0.006], ["H", "2i", 0.0854, 0.5066, 0.2413], ["H", "2i", 0.1319, 0.4992, 0.4189], ["H", "2i", 0.2373, 0.2681, 0.6999], ["H", "2i", 0.2725, 0.9202, 0.0091], ["H", "2i", 0.323, 0.7816, 0.7758], ["Cl", "2i", 0.3199, 0.3827, 0.8632], ["Cl", "2i", 0.3619, 0.3743, 0.0992]], "relaxed_in": "r²SCAN+rVV10", "starting_structure": "a measured one from the Crystallography Open Database"}, "ground_state": {"method": "r²SCAN+rVV10", "program": "dft", "energy_above_hull_meV_per_atom": 443, "band_gap_eV": 1.57, "magnetic_order": "antiferromagnetic"}, "notes_on_the_results": {"notes": ["With 2% less and more volume (steps of 0.02 in ln V), and the shape and atoms relaxed, in the same magnetic order, the pressure changes by +0.31 and −0.26 GPa, which is a bulk modulus of 14.1 GPa. Each 1% of volume changes a by 0.32%, b by 0.42% and c by 0.18%, and the angles too.", "The r²SCAN+rVV10 gap changes by −18 meV when squeezed and by +17 meV when stretched, so dE/d ln V is 0.88 eV and dE/dP is −62.4 meV per GPa.", "The least direct gap changes by −17 meV when squeezed and by +17 meV when stretched, so its dE/d ln V is 0.85 eV and its dE/dP is −60.4 meV per GPa.", "The moments are too weak for a slope, at 0.033 μB per atom. From the squeezed cell to the stretched one, the integral of the spin density's size is 0.033, 0.033 and 0.033 μB per atom.", "A slope of under 1 eV in the volume is within the method's error, so even its sign is unsure."]}, "run_times": {"this_property": ["r²SCAN+rVV10 relaxation in a fixed cell, 11 runs (132 atoms, 32 k-points, spin-polarised): from 3.5 min (1 step) to 12 min (9 steps) on 16 vCPUs (Intel Xeon), summing to 84 min.", "r²SCAN+rVV10 single point with band energies, 3 runs (132 atoms, 32 k-points, bands at 28 k-points, spin-polarised): 3.5 to 4.9 min each on 16 vCPUs (Intel Xeon), summing to 12 min.", "Together these used 26 vCPU-hours."]}}